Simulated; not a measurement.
{"formula": "Cs2CuMoS4", "space_group": "Fddd", "property": "effective masses", "method": {"name": "r²SCAN+rVV10 without spin–orbit coupling or phonons, as the bare bands' conductivity masses, averaged over each edge's carriers at 300 K", "program": "The DFT code and BoltzTraP2 26.3.1"}, "notes": ["A carrier's mass is the harmonic mean over directions.", "The distance to the next band is the least at one k-point, among the states within 0.1 eV of the edge.", "The masses are averaged over magnetic domains.", "The moments are held in their order, which a real crystal may have lost at 300 K. Another order, even of nearly the same energy, can halve or double a heavy mass.", "The remaining notes are on the crystal's structure and ground state.", "r²SCAN+rVV10 can choose the wrong magnetic order, or give one to a crystal that really has none."], "caution": "Some of these results are doubtful; see the notes after them.", "values": {"electron_mass_mₑ": 3.1, "electron_masses_by_direction_mₑ": {"along a": 2.2, "along b": 3.7, "along c": 3.9}, "electron_density_of_states_mass_mₑ": 2.6, "effective_density_of_conduction_states_at_300_K_per_cm3": 1e+20, "distance_to_the_next_conduction_band_of_its_spin_eV": 0.01, "hole_mass_mₑ": 8.7, "hole_masses_by_direction_mₑ": {"along b": 5.1, "along c": 13, "along a": 14}, "hole_density_of_states_mass_mₑ": 6.0, "effective_density_of_valence_states_at_300_K_per_cm3": 3.7e+20, "distance_to_the_next_valence_band_of_its_spin_eV": 0.02}, "structure": {"origin_choice": 2, "cell": {"a": 5.512, "b": 14.066, "c": 24.296}, "sites": [["Cs", "16g", 0.125, 0.125, 0.4467], ["Cu", "8a", 0.125, 0.125, 0.125], ["Mo", "8b", 0.125, 0.125, 0.625], ["S", "32h", 0.1188, 0.2829, 0.9272]], "relaxed_in": "r²SCAN+rVV10", "starting_structure": "a calculated one, made by putting other elements into a structure from the Materials Project or the Crystallography Open Database and relaxing it with the learned potential PET-OMat"}, "ground_state": {"method": "r²SCAN+rVV10", "program": "dft", "energy_above_hull_meV_per_atom": 11, "magnetic_order": "antiferromagnetic"}, "notes_on_the_results": {"notes": ["The gap of these bands, 0.18 eV, is well under HSE06's, 1.08, but HSE06 can overstate the gaps of such compounds, so either may be the nearer.", "The real crystal may be a metal, without these band edges.", "The magnetic cell is twice as large as the crystal's primitive cell. That folds the bands, so the next band can be the same one, brought from another wavevector.", "The remaining notes are on the crystal's structure and ground state.", "Calculated moments can open a gap as narrow as this crystal's in one that is really a metal, as r²SCAN's do in TaSe₂, though a real gap may also be wider."], "on_the_method": {"known_error": "We have no test on magnets or on bands as narrow as its electrons' and holes', whose masses depend strongly on the functional, and whose real carriers often hop as small polarons."}}, "run_times": {"this_property": ["r²SCAN+rVV10 single point with band energies, 5 runs (32 atoms, 120 k-points, spin-polarised): from 2.1 min (bands at 41 k-points) to 9.7 min (bands at 320 k-points) on 16 vCPUs, summing to 29 min.", "BoltzTraP2, band interpolation and Boltzmann transport (32 atoms, 10 bands, 317 irreducible k-points): 6 s on 4 vCPUs (AMD EPYC).", "Together these used 7.8 vCPU-hours."]}}